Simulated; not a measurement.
{"formula": "MnSn2O2Br2", "space_group": "C2/m", "property": "altermagnetism and spin splitting", "method": {"name": "r²SCAN+U+rVV10 (U = 1.7 eV on Mn)", "program": "dft", "known_error": "Its classing of a given order agreed with a second analysis for all 137 antiferromagnets in our tests, so it is as sure as the calculated order and structure."}, "notes": ["These values belong to the calculated collinear order, which may well not be the real one, and another order would have others.", "The values leave out spin–orbit coupling.", "The remaining notes are on the crystal's structure and ground state.", "In our tests on oxides, the gap in r²SCAN with a U missed measured ones by 0.5 eV on average, and was about as often too wide as too narrow.", "r²SCAN+U+rVV10 can choose the wrong magnetic order, or give one to a crystal that really has none."], "structure": {"cell": {"a": 12.128, "b": 3.682, "c": 8.159, "beta": 124.89}, "sites": [["Mn", "2a", 0, 0, 0], ["Sn", "4i", 0.1841, 0, 0.7822], ["O", "4i", 0.1932, 0, 0.0565], ["Br", "4i", 0.4194, 0, 0.71]], "relaxed_in": "r²SCAN+U+rVV10 (U = 1.7 eV on Mn)", "starting_structure": "a calculated one from the Alexandria database"}, "values": {"is_altermagnet": false, "largest_spin_moment_within_a_sphere_μB": 4.15}, "ground_state": {"method": "r²SCAN+U+rVV10", "program": "dft", "energy_above_hull_meV_per_atom": 7, "magnetic_order": "antiferromagnetic"}, "notes_on_the_results": {"notes": ["In the calculated order, spins are opposed in all of the Mn–Mn pairs at 3.68 Å. The real crystal's pattern can be another.", "It isn't an altermagnet, since a translation takes one spin's atoms to the other's, which makes the two spins' bands the same at every k-point. None of the orders that were searched is one."]}}